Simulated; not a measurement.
{"series": "dissociative adsorption, as the site changes (reaction: SiHCl₃(g) → SiHCl₂* + Cl*; crystal: Si; face: (001)-2×1; cover of the other sites: H; site's atoms: Si and Ge)", "what_changes": "the site", "about": "These values are gathered from the members' own records, and the series may have further members that aren't given here. A pair of members is compared in the methods that have both. The methods disagree on it if two put it in opposite orders, each by more than any stated margin, and it's otherwise too close to tell if one is within that margin. Signs are counted likewise. A percentage is null where the mean size is within the margin. Agreement between methods doesn't show that they're right.", "quantities": [{"quantity": "the barrier from the lowest earlier minimum on the surface to the saddle, in eV", "methods_and_checks": ["Plane-wave PAW DFT on slabs in the DFT code, with no zero-point terms. A learned potential proposed the structures, r²SCAN+rVV10 converged them, and any other method is a single point on those. This sort of step missed our check against measurements. Against 3 measured activation energies of hydrides' and HCl's sticking on Si(001) and Ge(001), with zero-point terms added and the lowest of our mechanisms for each, r²SCAN+rVV10 was off by 0.33 eV on average (98% of their mean size), and too low in each. On the same structures the error was 0.26 eV (77%) in HSE06-D3(BJ), 0.21 eV (62%) in rev-vdW-DF2, 0.19 eV (57%) in RPBE. An apparent activation energy of sticking is only a rough measure of the saddle's energy from the gas. RPBE has no dispersion term, so can put a state that dispersion binds, as it does a large adsorbed molecule, far too high. The methods' agreement is therefore also counted without it."], "members": [{"member": "at neighbouring atoms of two dimers in one row (bare Si and bare Ge)", "r²SCAN+rVV10": 0.27, "HSE06-D3(BJ)": 0.24, "rev-vdW-DF2": 0.09, "RPBE": 0.2}, {"member": "at the two atoms of one dimer (bare Si and bare Ge)", "r²SCAN+rVV10": 0.23, "HSE06-D3(BJ)": 0.21, "rev-vdW-DF2": 0.27, "RPBE": 0.35, "ωB97M-V": 0.28}], "agreement": {"margin": 0.03, "all methods but RPBE": {"on_each_member's_sign": {"agree": 2, "disagree": 0}, "on_each_pair's_order": {"agree": 0, "disagree": 1}}, "all methods": {"on_each_member's_sign": {"agree": 2, "disagree": 0}, "on_each_pair's_order": {"agree": 0, "disagree": 1}}, "HSE06-D3(BJ) against r²SCAN+rVV10": {"on_each_member's_sign": {"agree": 2, "disagree": 0}, "on_each_pair's_order": {"agree": 0, "disagree": 0, "too_close_to_tell": 1}, "mean_difference": -0.025, "mean_absolute_difference_as_percent_of_the_mean_size": 10.0, "mean_absolute_difference_in_changes_between_members_as_percent_of_their_mean_size": 25.0}, "rev-vdW-DF2 against r²SCAN+rVV10": {"on_each_member's_sign": {"agree": 2, "disagree": 0}, "on_each_pair's_order": {"agree": 0, "disagree": 1}, "mean_difference": -0.07, "mean_absolute_difference_as_percent_of_the_mean_size": 44.0, "mean_absolute_difference_in_changes_between_members_as_percent_of_their_mean_size": 550.0}, "RPBE against r²SCAN+rVV10": {"on_each_member's_sign": {"agree": 2, "disagree": 0}, "on_each_pair's_order": {"agree": 0, "disagree": 1}, "mean_difference": 0.025, "mean_absolute_difference_as_percent_of_the_mean_size": 38.0, "mean_absolute_difference_in_changes_between_members_as_percent_of_their_mean_size": 475.0}}}, {"quantity": "the largest rise on the whole way from the reactants to the products, any desorption included, in eV", "methods_and_checks": ["Plane-wave PAW DFT on slabs in the DFT code, with no zero-point terms. A learned potential proposed the structures, r²SCAN+rVV10 converged them, and any other method is a single point on those. This sort of step missed our check against measurements. Against 3 measured activation energies of hydrides' and HCl's sticking on Si(001) and Ge(001), with zero-point terms added and the lowest of our mechanisms for each, r²SCAN+rVV10 was off by 0.33 eV on average (98% of their mean size), and too low in each. On the same structures the error was 0.26 eV (77%) in HSE06-D3(BJ), 0.21 eV (62%) in rev-vdW-DF2, 0.19 eV (57%) in RPBE. An apparent activation energy of sticking is only a rough measure of the saddle's energy from the gas. RPBE has no dispersion term, so can put a state that dispersion binds, as it does a large adsorbed molecule, far too high. The methods' agreement is therefore also counted without it."], "members": [{"member": "at neighbouring atoms of two dimers in one row (bare Si and bare Ge)", "r²SCAN+rVV10": 0.27, "HSE06-D3(BJ)": 0.24, "rev-vdW-DF2": 0.09, "RPBE": 0.45}, {"member": "at the two atoms of one dimer (bare Si and bare Ge)", "r²SCAN+rVV10": 0.23, "HSE06-D3(BJ)": 0.21, "rev-vdW-DF2": 0.27, "RPBE": 0.51, "ωB97M-V": 0.28}], "agreement": {"margin": 0.03, "all methods but RPBE": {"on_each_member's_sign": {"agree": 2, "disagree": 0}, "on_each_pair's_order": {"agree": 0, "disagree": 1}}, "all methods": {"on_each_member's_sign": {"agree": 2, "disagree": 0}, "on_each_pair's_order": {"agree": 0, "disagree": 1}}, "HSE06-D3(BJ) against r²SCAN+rVV10": {"on_each_member's_sign": {"agree": 2, "disagree": 0}, "on_each_pair's_order": {"agree": 0, "disagree": 0, "too_close_to_tell": 1}, "mean_difference": -0.025, "mean_absolute_difference_as_percent_of_the_mean_size": 10.0, "mean_absolute_difference_in_changes_between_members_as_percent_of_their_mean_size": 25.0}, "rev-vdW-DF2 against r²SCAN+rVV10": {"on_each_member's_sign": {"agree": 2, "disagree": 0}, "on_each_pair's_order": {"agree": 0, "disagree": 1}, "mean_difference": -0.07, "mean_absolute_difference_as_percent_of_the_mean_size": 44.0, "mean_absolute_difference_in_changes_between_members_as_percent_of_their_mean_size": 550.0}, "RPBE against r²SCAN+rVV10": {"on_each_member's_sign": {"agree": 2, "disagree": 0}, "on_each_pair's_order": {"agree": 0, "disagree": 1}, "mean_difference": 0.23, "mean_absolute_difference_as_percent_of_the_mean_size": 92.0, "mean_absolute_difference_in_changes_between_members_as_percent_of_their_mean_size": 250.0}}}, {"quantity": "the saddle's energy from the gas, in eV", "methods_and_checks": ["Plane-wave PAW DFT on slabs in the DFT code, with no zero-point terms. A learned potential proposed the structures, r²SCAN+rVV10 converged them, and any other method is a single point on those. This sort of step missed our check against measurements. Against 3 measured activation energies of hydrides' and HCl's sticking on Si(001) and Ge(001), with zero-point terms added and the lowest of our mechanisms for each, r²SCAN+rVV10 was off by 0.33 eV on average (98% of their mean size), and too low in each. On the same structures the error was 0.26 eV (77%) in HSE06-D3(BJ), 0.21 eV (62%) in rev-vdW-DF2, 0.19 eV (57%) in RPBE. An apparent activation energy of sticking is only a rough measure of the saddle's energy from the gas. RPBE has no dispersion term, so can put a state that dispersion binds, as it does a large adsorbed molecule, far too high. The methods' agreement is therefore also counted without it."], "members": [{"member": "at neighbouring atoms of two dimers in one row (bare Si and bare Ge)", "r²SCAN+rVV10": -0.13, "HSE06-D3(BJ)": -0.35, "rev-vdW-DF2": -0.33, "RPBE": 0.45}, {"member": "at the two atoms of one dimer (bare Si and bare Ge)", "r²SCAN+rVV10": -0.17, "HSE06-D3(BJ)": -0.33, "rev-vdW-DF2": -0.12, "RPBE": 0.51, "ωB97M-V": -0.25}], "agreement": {"margin": 0.03, "all methods but RPBE": {"on_each_member's_sign": {"agree": 2, "disagree": 0}, "on_each_pair's_order": {"agree": 0, "disagree": 1}}, "all methods": {"on_each_member's_sign": {"agree": 0, "disagree": 2}, "on_each_pair's_order": {"agree": 0, "disagree": 1}}, "HSE06-D3(BJ) against r²SCAN+rVV10": {"on_each_member's_sign": {"agree": 2, "disagree": 0}, "on_each_pair's_order": {"agree": 0, "disagree": 0, "too_close_to_tell": 1}, "mean_difference": -0.19, "mean_absolute_difference_as_percent_of_the_mean_size": 126.7, "mean_absolute_difference_in_changes_between_members_as_percent_of_their_mean_size": 150.0}, "rev-vdW-DF2 against r²SCAN+rVV10": {"on_each_member's_sign": {"agree": 2, "disagree": 0}, "on_each_pair's_order": {"agree": 0, "disagree": 1}, "mean_difference": -0.075, "mean_absolute_difference_as_percent_of_the_mean_size": 83.3, "mean_absolute_difference_in_changes_between_members_as_percent_of_their_mean_size": 625.0}, "RPBE against r²SCAN+rVV10": {"on_each_member's_sign": {"agree": 0, "disagree": 2}, "on_each_pair's_order": {"agree": 0, "disagree": 1}, "mean_difference": 0.63, "mean_absolute_difference_as_percent_of_the_mean_size": 420.0, "mean_absolute_difference_in_changes_between_members_as_percent_of_their_mean_size": 250.0}}}, {"quantity": "the adsorption energy, in eV", "methods_and_checks": ["Plane-wave PAW DFT on slabs in the DFT code, with no zero-point terms. A learned potential proposed the structures, r²SCAN+rVV10 converged them, and any other method is a single point on those. This sort of step missed our check against measurements. Against 3 measured activation energies of hydrides' and HCl's sticking on Si(001) and Ge(001), with zero-point terms added and the lowest of our mechanisms for each, r²SCAN+rVV10 was off by 0.33 eV on average (98% of their mean size), and too low in each. On the same structures the error was 0.26 eV (77%) in HSE06-D3(BJ), 0.21 eV (62%) in rev-vdW-DF2, 0.19 eV (57%) in RPBE. An apparent activation energy of sticking is only a rough measure of the saddle's energy from the gas. RPBE has no dispersion term, so can put a state that dispersion binds, as it does a large adsorbed molecule, far too high. The methods' agreement is therefore also counted without it."], "members": [{"member": "at neighbouring atoms of two dimers in one row (bare Si and bare Ge)", "r²SCAN+rVV10": -0.4, "HSE06-D3(BJ)": -0.59, "rev-vdW-DF2": -0.42, "RPBE": 0.25}, {"member": "at the two atoms of one dimer (bare Si and bare Ge)", "r²SCAN+rVV10": -0.39, "HSE06-D3(BJ)": -0.54, "rev-vdW-DF2": -0.39, "RPBE": 0.16, "ωB97M-V": -0.52}], "agreement": {"margin": 0.03, "all methods but RPBE": {"on_each_member's_sign": {"agree": 2, "disagree": 0}, "on_each_pair's_order": {"agree": 0, "disagree": 0, "too_close_to_tell": 1}}, "all methods": {"on_each_member's_sign": {"agree": 0, "disagree": 2}, "on_each_pair's_order": {"agree": 0, "disagree": 1}}, "HSE06-D3(BJ) against r²SCAN+rVV10": {"on_each_member's_sign": {"agree": 2, "disagree": 0}, "on_each_pair's_order": {"agree": 0, "disagree": 0, "too_close_to_tell": 1}, "mean_difference": -0.17, "mean_absolute_difference_as_percent_of_the_mean_size": 43.0, "mean_absolute_difference_in_changes_between_members_as_percent_of_their_mean_size": null}, "rev-vdW-DF2 against r²SCAN+rVV10": {"on_each_member's_sign": {"agree": 2, "disagree": 0}, "on_each_pair's_order": {"agree": 0, "disagree": 0, "too_close_to_tell": 1}, "mean_difference": -0.01, "mean_absolute_difference_as_percent_of_the_mean_size": 2.5, "mean_absolute_difference_in_changes_between_members_as_percent_of_their_mean_size": null}, "RPBE against r²SCAN+rVV10": {"on_each_member's_sign": {"agree": 0, "disagree": 2}, "on_each_pair's_order": {"agree": 0, "disagree": 0, "too_close_to_tell": 1}, "mean_difference": 0.6, "mean_absolute_difference_as_percent_of_the_mean_size": 151.9, "mean_absolute_difference_in_changes_between_members_as_percent_of_their_mean_size": null}}}, {"quantity": "the reaction energy, in eV", "methods_and_checks": ["Plane-wave PAW DFT on slabs in the DFT code, with no zero-point terms. A learned potential proposed the structures, r²SCAN+rVV10 converged them, and any other method is a single point on those. This sort of step missed our check against measurements. Against 3 measured activation energies of hydrides' and HCl's sticking on Si(001) and Ge(001), with zero-point terms added and the lowest of our mechanisms for each, r²SCAN+rVV10 was off by 0.33 eV on average (98% of their mean size), and too low in each. On the same structures the error was 0.26 eV (77%) in HSE06-D3(BJ), 0.21 eV (62%) in rev-vdW-DF2, 0.19 eV (57%) in RPBE. An apparent activation energy of sticking is only a rough measure of the saddle's energy from the gas. RPBE has no dispersion term, so can put a state that dispersion binds, as it does a large adsorbed molecule, far too high. The methods' agreement is therefore also counted without it."], "members": [{"member": "at neighbouring atoms of two dimers in one row (bare Si and bare Ge)", "r²SCAN+rVV10": -2.4, "HSE06-D3(BJ)": -2.67, "rev-vdW-DF2": -2.38, "RPBE": -1.59}, {"member": "at the two atoms of one dimer (bare Si and bare Ge)", "r²SCAN+rVV10": -2.25, "HSE06-D3(BJ)": -2.48, "rev-vdW-DF2": -2.04, "RPBE": -1.19, "ωB97M-V": -2.44}], "agreement": {"margin": 0.03, "all methods but RPBE": {"on_each_member's_sign": {"agree": 2, "disagree": 0}, "on_each_pair's_order": {"agree": 1, "disagree": 0}}, "all methods": {"on_each_member's_sign": {"agree": 2, "disagree": 0}, "on_each_pair's_order": {"agree": 1, "disagree": 0}}, "HSE06-D3(BJ) against r²SCAN+rVV10": {"on_each_member's_sign": {"agree": 2, "disagree": 0}, "on_each_pair's_order": {"agree": 1, "disagree": 0}, "mean_difference": -0.25, "mean_absolute_difference_as_percent_of_the_mean_size": 10.8, "mean_absolute_difference_in_changes_between_members_as_percent_of_their_mean_size": 26.7}, "rev-vdW-DF2 against r²SCAN+rVV10": {"on_each_member's_sign": {"agree": 2, "disagree": 0}, "on_each_pair's_order": {"agree": 1, "disagree": 0}, "mean_difference": 0.115, "mean_absolute_difference_as_percent_of_the_mean_size": 4.9, "mean_absolute_difference_in_changes_between_members_as_percent_of_their_mean_size": 126.7}, "RPBE against r²SCAN+rVV10": {"on_each_member's_sign": {"agree": 2, "disagree": 0}, "on_each_pair's_order": {"agree": 1, "disagree": 0}, "mean_difference": 0.935, "mean_absolute_difference_as_percent_of_the_mean_size": 40.2, "mean_absolute_difference_in_changes_between_members_as_percent_of_their_mean_size": 166.7}}}]}